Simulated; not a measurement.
{"formula": "Ba2AuSn", "space_group": "P4/mmm", "property": "plasma frequency and Fermi velocity", "method": {"name": "r²SCAN", "program": "The DFT code and BoltzTraP2 26.3.1", "known_error": "In our tests on 28 metals, its plasma frequencies missed the measured ones by 13% in the median and were mostly too high, most of all in the magnets Fe and FeSn, at 1.7 and 2.6 times the measured."}, "notes": ["BoltzTraP2 interpolated the bands from 360 irreducible k-points. The sums over the Fermi surface are at 300 K, without spin–orbit coupling. The plasma frequency is Drude's, unscreened. All electrons are taken to have one mean free path λ, which isn't calculated. Correlations that make electrons heavier are left out."], "structure": {"cell": {"a": 4.005, "c": 8.66}, "sites": [["Ba", "2g", 0, 0, 0.2368], ["Au", "1c", 0.5, 0.5, 0], ["Sn", "1d", 0.5, 0.5, 0.5]], "relaxed_in": "r²SCAN", "starting_structure": "a calculated one from the Alexandria database"}, "values": {"plasma_frequency_eV": 4.0, "rms_fermi_velocity_1e5_m_per_s": 6.08, "resistivity_times_mean_free_path_1e-16_ohm_m2": 19.9, "lowest_plasma_frequency_eV": 2.4, "highest_plasma_frequency_eV": 4.59, "resistivity_times_mean_free_path_along_best_axis_1e-16_ohm_m2": 15.3, "resistivity_times_mean_free_path_along_worst_axis_1e-16_ohm_m2": 49.9}, "ground_state": {"method": "r²SCAN", "program": "dft", "energy_above_hull_meV_per_atom": 82, "magnetic_order": "none"}, "notes_on_the_results": {"notes": ["The plasma frequency is 4.59 eV in the ab plane and 2.40 along c, with a root mean square of 4.00. On their own k-mesh, these sums have 0.57 states per eV and atom at the Fermi level.", "The resistivity times λ is 15.3 × 10⁻¹⁶ Ω m² in the ab plane and 49.9 along c, with a harmonic mean of 19.9."]}, "run_times": {"this_property": ["r²SCAN single point with band energies, 5 runs (4 atoms, 294 k-points): from 11 s (bands at 147 k-points) to 24 s (bands at 320 k-points) on 4 vCPUs (AMD EPYC), summing to 94 s.", "BoltzTraP2, band interpolation and Boltzmann transport, 3 runs (4 atoms, 4 bands): from 7 s (65 irreducible k-points) to 8 s (360 irreducible k-points) on 4 vCPUs (Intel Xeon), summing to 22 s.", "Together these used 7.7 vCPU-minutes."]}}